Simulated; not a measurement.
{"material": "amorphous SiO₂/largely crystalline HfO₂ with an oxide layer of 75% Sc and 25% La", "family": "dipole layers between amorphous silica and largely crystalline hafnia", "design": {"dopant": "La", "codopant": "Sc", "share": 75}, "added_cations_1e14_per_cm2": {"La": 1.81, "Sc": 5.44}, "method": "Learned potentials made this structure. NEP89 quenched the two films, and PET-MAD relaxed them, and then, with every mass set to 25 u, melted the middle of the stack at 5000 K, held it at 3200 K for 4.5 ps, cooled it to 1400 K in 9 ps and then to 100 K, and relaxed it. r²SCAN at 500 eV (PAW, Γ point, dipole correction) then relaxed it for up to 12 steps, towards 0.12 eV/Å. Atoms tagged 0 stayed where the potentials put them, and those tagged 2 moved as one body. The undoped stacks' and crystalline oxides' values were calculated beforehand in the DFT code, with the same PAW files. A threshold shift is the vacuum step of a blank, which is the same stack with a layer of HfO₂, less this stack's.", "check_against_measurements": "This method missed its check: for six elements, differences between mean shifts were 0.32 V off, where 0.25 was allowed and predicting no change gives 0.44. That supports a large change's direction, and not its size. The other quantities are unchecked. Measured with Sc alone, in other stacks: −0.05 V for a whole film of its oxide, with fixed charge taken out (Adachi et al., ECS Transactions 11(4), 157, 2007).", "limits": "There is no silicon channel, gate metal or fixed charge, and the layer was put at the interface by hand. The potentials have no explicit long-range electrostatics. PET-MAD's energies favour large dipoles more than r²SCAN's do, so it probably exaggerates differences between layers. The slab's free faces can set its gap. The melt's height is fixed by an assumed volume for each oxide, which the added thickness mostly repeats.", "note": "This is one small glass. Its step scatters from glass to glass by 0.6 to 1.2 V, depending on the layer, so only the mean of many is a prediction. A state's shares are as the DFT code divides it among the atoms, and another division would give other shares.", "zero_of_the_shifts": "The blank only adds HfO₂ to HfO₂, which should shift nothing, yet its vacuum step lies 0.26 ± 0.05 V from that of the stack with no layer, for an unknown cause. So the zero of these shifts is unsure by about that much, and those from the blank were mostly more negative than the measured ones.", "threshold_shift_of_all_cells_V": {"mean": -0.344, "standard_error": 0.061, "cells": 128, "mean_from_the_stack_with_no_layer": -0.079}, "r2SCAN": {"vacuum_step_hafnia_less_silica_eV": -1.921, "slab_gap_eV": 3.763, "highest_filled_state_shares": {"O": 0.94, "Si": 0.0, "Hf": 0.04, "Sc": 0.02, "La": 0.0}, "lowest_empty_state_shares": {"O": 0.37, "Si": 0.0, "Hf": 0.62, "Sc": 0.0, "La": 0.0}, "threshold_shift_V": 0.246, "largest_force_left_eV_per_angstrom": 0.119, "dopants": {"La": {"effective_coordination_number": 4.67, "oxygen_bond_angstrom": 2.407, "share_of_its_oxygens_on_Si": 0.82, "share_of_its_oxygens_on_Hf": 0.27}, "Sc": {"effective_coordination_number": 5.07, "oxygen_bond_angstrom": 2.078, "share_of_its_oxygens_on_Si": 0.37, "share_of_its_oxygens_on_Hf": 0.74}}, "Si_O_Si_bridges": 40, "oxygens_on_one_Si": 16, "O_O_bonds": 0}, "structure_from_the_learned_potentials": {"cell_angstrom": [10.5, 10.5, 29.0], "elements": "O O O Si O O O Si Si Si O O O O Si O O O O O O O O O O Si Si O O O Si Si O Si O O Si O O O Si Si Si O Si O O Si O O O O O O O O Si O Si O O Si Si O Si O Si Si O Si O O O Hf O O Hf O O Hf O O O Hf O O Hf Hf Hf O O Hf Hf O O O Hf Hf O O O O O O O Hf O Hf Hf Hf O O O O O O O Hf O O Hf O O Hf O Hf O O O Hf Hf O Hf O O O O O O O O Hf Hf O O O O Sc O La Sc O O Sc O Sc O Sc Sc O La O O O", "tags": "10011101101011011000001010011010111000100000101001110010001011000011011122122111111212222111221121222212211112121222111122112111111121211222212111111111111111111111", "positions_angstrom": [[6.345, 9.999, 12.626], [8.244, 7.063, 5.201], [1.873, 1.411, 7.02], [1.992, 4.512, 10.808], [0.147, 1.058, 13.143], [2.082, 6.047, 10.212], [1.326, 9.439, 7.29], [7.7, 6.367, 11.011], [10.149, 2.833, 9.618], [7.905, 9.722, 8.497], [4.842, 3.704, 12.709], [9.821, 8.393, 6.48], [9.114, 6.218, 11.72], [3.06, 0.993, 11.719], [4.308, 3.884, 6.41], [0.82, 10.088, 11.175], [5.819, 3.316, 10.188], [9.495, 9.501, 8.826], [7.973, 9.884, 5.286], [5.726, 4.216, 5.686], [7.394, 2.097, 5.554], [3.8, 10.243, 7.515], [8.818, 10.058, 11.849], [7.485, 3.846, 7.603], [7.613, 6.062, 9.411], [7.238, 3.66, 5.99], [0.405, 1.994, 6.77], [1.062, 3.511, 9.939], [6.502, 5.47, 11.7], [1.698, 5.361, 7.756], [8.934, 8.563, 15.786], [2.68, 9.256, 8.137], [3.457, 3.944, 10.505], [2.444, 10.111, 11.188], [9.761, 1.745, 10.737], [7.784, 0.582, 7.616], [1.443, 4.853, 6.226], [3.001, 4.612, 5.715], [1.572, 4.426, 12.37], [8.394, 4.509, 5.212], [8.338, 4.94, 8.461], [3.43, 1.327, 7.41], [1.965, 6.646, 8.696], [0.536, 7.417, 8.753], [7.347, 9.518, 11.448], [4.382, 4.26, 8.014], [9.107, 4.056, 9.565], [0.031, 8.687, 7.882], [7.431, 8.528, 7.458], [2.71, 9.684, 9.669], [3.787, 7.29, 13.986], [0.055, 7.841, 17.992], [0.649, 3.451, 6.133], [0.347, 5.81, 5.423], [7.081, 9.884, 9.873], [4.195, 2.248, 6.323], [9.213, 5.822, 5.738], [9.158, 5.789, 7.365], [6.084, 3.874, 11.726], [9.852, 1.128, 5.89], [3.03, 8.903, 12.103], [10.121, 0.5, 11.71], [8.248, 0.815, 6.062], [3.086, 7.684, 8.077], [8.273, 8.459, 6.043], [10.147, 2.132, 8.165], [2.688, 8.381, 13.606], [4.398, 3.333, 9.367], [3.798, 1.894, 8.882], [8.045, 3.408, 13.797], [2.84, 9.684, 14.634], [7.167, 7.876, 11.462], [9.186, 0.936, 21.523], [5.262, 9.772, 22.224], [3.536, 3.012, 17.59], [3.988, 2.63, 23.421], [5.461, 6.093, 21.911], [9.95, 9.728, 19.538], [9.506, 7.832, 21.128], [3.034, 3.722, 19.457], [5.977, 4.411, 17.097], [2.174, 2.065, 19.945], [7.939, 2.123, 14.827], [2.881, 7.655, 23.168], [4.924, 8.162, 17.941], [1.094, 4.306, 21.728], [5.355, 2.56, 21.881], [7.815, 0.893, 23.059], [0.424, 6.302, 21.711], [5.099, 1.431, 14.561], [7.687, 3.136, 18.684], [8.867, 2.181, 16.921], [2.641, 4.309, 23.03], [3.442, 9.61, 23.616], [8.99, 3.743, 21.241], [7.359, 6.54, 20.883], [0.023, 2.504, 21.988], [0.597, 9.946, 17.931], [6.061, 8.041, 22.713], [6.91, 5.88, 23.408], [3.848, 4.213, 21.385], [6.376, 4.278, 21.504], [8.121, 8.735, 17.195], [8.775, 9.414, 23.021], [1.187, 8.25, 22.258], [5.002, 6.156, 17.552], [0.05, 1.922, 15.572], [3.959, 0.386, 15.804], [8.022, 4.797, 19.747], [8.036, 7.514, 22.582], [3.018, 6.409, 17.784], [9.184, 2.563, 23.541], [10.291, 9.52, 15.997], [1.51, 2.639, 23.593], [1.612, 6.064, 23.472], [1.165, 0.647, 22.053], [2.288, 9.517, 19.073], [6.35, 9.629, 17.869], [7.178, 1.017, 17.176], [10.367, 1.406, 17.988], [10.273, 9.743, 21.459], [3.915, 7.683, 21.509], [8.065, 9.181, 14.586], [3.578, 0.623, 19.466], [6.199, 10.45, 23.799], [1.568, 2.805, 16.789], [7.37, 4.759, 14.413], [4.865, 2.469, 19.738], [4.71, 9.565, 20.07], [3.546, 7.814, 19.498], [7.744, 5.464, 16.261], [9.107, 6.948, 15.499], [7.948, 4.206, 22.906], [2.078, 0.559, 16.84], [6.478, 0.832, 21.494], [1.866, 6.604, 20.124], [7.28, 9.069, 19.506], [6.709, 2.645, 23.389], [9.34, 5.939, 22.918], [3.865, 0.834, 21.545], [4.066, 5.921, 23.43], [8.767, 7.812, 19.121], [2.741, 1.029, 23.192], [5.597, 9.66, 15.674], [9.136, 4.117, 16.686], [1.366, 4.194, 15.412], [1.119, 8.065, 13.742], [5.838, 2.567, 17.934], [7.324, 3.019, 12.378], [10.48, 6.122, 13.465], [6.846, 0.348, 14.475], [9.805, 5.783, 19.702], [4.733, 0.583, 17.767], [3.875, 2.097, 13.121], [2.506, 1.848, 14.641], [0.963, 0.223, 14.804], [4.867, 6.064, 19.637], [1.013, 6.105, 18.376], [0.83, 3.031, 13.878], [6.123, 6.75, 15.948], [5.962, 7.549, 13.854], [7.668, 6.217, 18.241], [9.575, 3.825, 13.505], [1.325, 4.097, 18.376]]}, "structure_after_r2SCAN": {"cell_angstrom": [10.5, 10.5, 29.0], "elements": "O O O Si O O O Si Si Si O O O O Si O O O O O O O O O O Si Si O O O Si Si O Si O O Si O O O Si Si Si O Si O O Si O O O O O O O O Si O Si O O Si Si O Si O Si Si O Si O O O Hf O O Hf O O Hf O O O Hf O O Hf Hf Hf O O Hf Hf O O O Hf Hf O O O O O O O Hf O Hf Hf Hf O O O O O O O Hf O O Hf O O Hf O Hf O O O Hf Hf O Hf O O O O O O O O Hf Hf O O O O Sc O La Sc O O Sc O Sc O Sc Sc O La O O O", "tags": "10011101101011011000001010011010111000100000101001110010001011000011011122122111111212222111221121222212211112121222111122112111111121211222212111111111111111111111", "positions_angstrom": [[6.216, 9.95, 12.577], [8.244, 7.063, 5.201], [1.873, 1.411, 7.02], [2.005, 4.474, 10.764], [0.094, 0.886, 13.068], [2.074, 6.021, 10.202], [1.326, 9.439, 7.29], [7.646, 6.304, 11.022], [10.148, 2.818, 9.612], [7.905, 9.722, 8.497], [4.884, 3.499, 12.664], [9.821, 8.393, 6.48], [9.054, 6.148, 11.736], [2.906, 0.926, 11.766], [4.308, 3.884, 6.41], [0.736, 9.972, 11.067], [5.838, 3.264, 10.117], [9.495, 9.501, 8.826], [7.973, 9.884, 5.286], [5.726, 4.216, 5.686], [7.394, 2.097, 5.554], [3.8, 10.243, 7.515], [8.726, 9.991, 11.806], [7.485, 3.846, 7.603], [7.587, 6.04, 9.413], [7.238, 3.66, 5.99], [0.405, 1.994, 6.77], [1.088, 3.46, 9.901], [6.475, 5.357, 11.694], [1.698, 5.361, 7.756], [8.734, 8.261, 15.656], [2.68, 9.256, 8.137], [3.49, 3.951, 10.497], [2.357, 10.042, 11.165], [9.763, 1.704, 10.714], [7.784, 0.582, 7.616], [1.443, 4.853, 6.226], [3.001, 4.612, 5.715], [1.556, 4.337, 12.312], [8.394, 4.509, 5.212], [8.338, 4.94, 8.461], [3.43, 1.327, 7.41], [1.965, 6.646, 8.696], [0.536, 7.417, 8.753], [7.244, 9.455, 11.43], [4.382, 4.26, 8.014], [9.128, 4.06, 9.562], [0.031, 8.687, 7.882], [7.431, 8.528, 7.458], [2.733, 9.705, 9.657], [3.464, 7.071, 13.907], [-0.16, 7.461, 17.78], [0.649, 3.451, 6.133], [0.347, 5.81, 5.423], [7.034, 9.833, 9.85], [4.195, 2.248, 6.323], [9.213, 5.822, 5.738], [9.158, 5.789, 7.365], [6.105, 3.749, 11.665], [9.852, 1.128, 5.89], [2.944, 8.799, 12.039], [10.047, 0.388, 11.618], [8.248, 0.815, 6.062], [3.086, 7.684, 8.077], [8.273, 8.459, 6.043], [10.147, 2.132, 8.165], [2.466, 8.235, 13.488], [4.406, 3.324, 9.348], [3.798, 1.894, 8.882], [8.05, 3.123, 13.637], [2.65, 9.516, 14.522], [7.076, 7.805, 11.456], [9.01, 0.483, 21.337], [5.086, 9.319, 22.038], [3.546, 2.826, 17.331], [3.812, 2.177, 23.235], [5.285, 5.64, 21.725], [9.81, 9.261, 19.384], [9.318, 7.38, 20.958], [2.998, 3.404, 19.26], [5.892, 4.076, 16.898], [2.071, 1.712, 19.705], [7.953, 1.816, 14.632], [2.706, 7.202, 22.982], [4.878, 7.632, 17.825], [0.918, 3.853, 21.542], [5.179, 2.107, 21.695], [7.639, 0.44, 22.873], [0.248, 5.849, 21.525], [5.032, 1.25, 14.658], [7.503, 2.69, 18.503], [8.736, 1.854, 16.776], [2.465, 3.856, 22.845], [3.266, 9.157, 23.43], [8.812, 3.303, 21.053], [7.142, 6.083, 20.688], [-0.153, 2.051, 21.802], [0.407, 9.583, 17.77], [5.885, 7.588, 22.527], [6.734, 5.427, 23.222], [3.672, 3.76, 21.2], [6.2, 3.825, 21.318], [7.9, 8.378, 17.06], [8.6, 8.961, 22.836], [1.011, 7.798, 22.072], [4.679, 5.718, 17.191], [0.011, 1.732, 15.51], [3.791, 0.125, 15.728], [7.874, 4.381, 19.519], [7.86, 7.062, 22.397], [2.721, 6.245, 17.482], [9.008, 2.11, 23.355], [10.07, 9.244, 15.846], [1.334, 2.186, 23.407], [1.436, 5.611, 23.286], [0.99, 0.194, 21.867], [2.125, 9.094, 18.901], [6.144, 9.216, 17.806], [7.024, 0.632, 16.831], [9.991, 0.864, 17.892], [10.097, 9.29, 21.274], [3.739, 7.23, 21.324], [7.836, 8.882, 14.482], [3.374, 0.218, 19.3], [6.023, 9.997, 23.613], [1.599, 2.66, 16.478], [7.322, 4.404, 14.29], [4.718, 2.067, 19.539], [4.555, 9.127, 19.848], [3.35, 7.385, 19.276], [7.587, 5.15, 16.099], [8.95, 6.665, 15.353], [7.772, 3.753, 22.72], [1.925, 0.289, 16.778], [6.303, 0.378, 21.308], [1.69, 6.174, 19.928], [7.133, 8.685, 19.409], [6.533, 2.192, 23.203], [9.164, 5.486, 22.733], [3.689, 0.38, 21.359], [3.89, 5.468, 23.244], [8.6, 7.413, 18.948], [2.565, 0.576, 23.006], [5.324, 9.308, 15.531], [8.984, 3.832, 16.65], [1.292, 4.07, 15.18], [0.875, 8.047, 13.57], [5.687, 2.211, 17.694], [7.343, 2.822, 12.199], [10.441, 5.932, 13.456], [6.736, 0.125, 14.567], [9.653, 5.355, 19.532], [4.597, 0.222, 17.654], [3.931, 1.913, 13.128], [2.463, 1.694, 14.605], [0.784, -0.023, 14.721], [4.472, 5.418, 19.275], [0.816, 5.738, 18.161], [0.824, 2.815, 13.638], [5.911, 6.375, 15.701], [5.688, 7.453, 13.732], [7.54, 5.846, 18.087], [9.567, 3.589, 13.36], [1.29, 3.769, 18.156]]}, "run_times": ["melt and quench of 2 cells with the learned potential PET-MAD, 64 runs (164 atoms): 1,986 to 5,424 s each on 4 vCPUs (AMD EPYC, Intel Xeon).", "r²SCAN relaxation, 128 runs (164 atoms): 110 to 802 s each on 16 vCPUs (AMD EPYC, Intel Xeon).", "HSE06 single point, 4 runs (164 atoms): 373 to 626 s each on 16 vCPUs (AMD EPYC, Intel Xeon)."]}